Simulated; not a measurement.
{"series": "Pd on Bi's site in different crystals", "what_changes": "the host, in order of its band gap", "about": "These values are gathered from the members' own records, and the series may have further members that aren't given here. A pair of members is compared in the methods that have both. The methods disagree on it if two put it in opposite orders, each by more than any stated margin, and it's otherwise too close to tell if one is within that margin. Signs are counted likewise. A percentage is null where the mean size is within the margin. Agreement between methods doesn't show that they're right.", "quantities": [{"quantity": "the donor level, at which it stops being positive, in eV below the conduction-band bottom", "methods_and_checks": ["Each member is one guest atom in a supercell at one k-point, corrected for the cell's size, and usually by a larger cell in r²SCAN, which in narrow gaps has four. With VASP its structures were searched for in PBEsol and relaxed in r²SCAN, with rVV10 where that is named. The hybrids HSE06 and DD-RSH-CAM, in our DFT code, start mainly from those and from each other's, and r²SCAN's levels are set against HSE06's band edges, so the three aren't independent. Spin–orbit coupling is left out. Where an element has several sites, members may be on different ones. A value that isn't settled is left out, and the members' own records have further doubts. On 104 measured levels r²SCAN was 14% of the gap off on average, which passed our mark. It missed on 3d metals on a site and in Ge. On 105 measured levels HSE06 was 13% of the gap off on average, which passed our mark. It missed on 3d metals on a site, on interstitials and in Ge. On 98 measured levels DD-RSH-CAM was 16% of the gap off on average, which passed our mark. It missed on 3d metals on a site, on interstitials, in Ge, on single acceptors, on interstitial hydrogen and on 3d metals. The tests of the method as it's run here weren't blind: the calculation, and our rules for which values count, were refined after results on those cases had been seen, though nothing was fitted to them. In earlier blind tests against measurement, all three passed our mark on hydrogen and missed it on single donors, and r²SCAN passed it on 3d metals and missed it on single acceptors. A level in the gap is never negative, so the tally of signs says nothing here."], "members": [{"member": "BiSbTe3 (P2/m)", "note": "None was found in DD-RSH-CAM. None is counted, though there may be one, in r²SCAN+rVV10 and HSE06."}, {"member": "Bi2Se3 (R-3m)", "r²SCAN+rVV10": 0.5, "HSE06": 0.54, "DD-RSH-CAM": 0.63}, {"member": "Bi2Te3 (R-3m)", "note": "It isn't settled in r²SCAN+rVV10.", "HSE06": 0.58, "DD-RSH-CAM": 0.6}], "agreement": {"margin": 0.05, "all methods": {"on_each_member's_sign": {"agree": 2, "disagree": 0}, "on_each_pair's_order": {"agree": 0, "disagree": 0, "too_close_to_tell": 1}}, "DD-RSH-CAM against HSE06": {"on_each_member's_sign": {"agree": 2, "disagree": 0}, "on_each_pair's_order": {"agree": 0, "disagree": 0, "too_close_to_tell": 1}, "mean_difference": 0.055, "mean_absolute_difference_as_percent_of_the_mean_size": 9.8, "mean_absolute_difference_in_changes_between_members_as_percent_of_their_mean_size": null}}}, {"quantity": "the acceptor level, at which it turns negative, in eV above the valence-band top", "methods_and_checks": ["Each member is one guest atom in a supercell at one k-point, corrected for the cell's size, and usually by a larger cell in r²SCAN, which in narrow gaps has four. With VASP its structures were searched for in PBEsol and relaxed in r²SCAN, with rVV10 where that is named. The hybrids HSE06 and DD-RSH-CAM, in our DFT code, start mainly from those and from each other's, and r²SCAN's levels are set against HSE06's band edges, so the three aren't independent. Spin–orbit coupling is left out. Where an element has several sites, members may be on different ones. A value that isn't settled is left out, and the members' own records have further doubts. On 104 measured levels r²SCAN was 14% of the gap off on average, which passed our mark. It missed on 3d metals on a site and in Ge. On 105 measured levels HSE06 was 13% of the gap off on average, which passed our mark. It missed on 3d metals on a site, on interstitials and in Ge. On 98 measured levels DD-RSH-CAM was 16% of the gap off on average, which passed our mark. It missed on 3d metals on a site, on interstitials, in Ge, on single acceptors, on interstitial hydrogen and on 3d metals. The tests of the method as it's run here weren't blind: the calculation, and our rules for which values count, were refined after results on those cases had been seen, though nothing was fitted to them. In earlier blind tests against measurement, all three passed our mark on hydrogen and missed it on single donors, and r²SCAN passed it on 3d metals and missed it on single acceptors. A level in the gap is never negative, so the tally of signs says nothing here."], "members": [{"member": "BiSbTe3 (P2/m)", "note": "It is probably shallower than is given in r²SCAN+rVV10. A spread carrier makes it less sure in HSE06 and DD-RSH-CAM.", "r²SCAN+rVV10": 0.08, "HSE06": 0.12, "DD-RSH-CAM": 0.01}, {"member": "Bi2Se3 (R-3m)", "r²SCAN+rVV10": 0.51, "HSE06": 0.38, "DD-RSH-CAM": 0.26}, {"member": "Bi2Te3 (R-3m)", "r²SCAN+rVV10": 0.51, "HSE06": 0.39, "DD-RSH-CAM": 0.23}], "agreement": {"margin": 0.05, "all methods": {"on_each_member's_sign": {"agree": 2, "disagree": 0, "too_close_to_tell": 1}, "on_each_pair's_order": {"agree": 2, "disagree": 0, "too_close_to_tell": 1}}, "HSE06 against r²SCAN+rVV10": {"on_each_member's_sign": {"agree": 3, "disagree": 0}, "on_each_pair's_order": {"agree": 2, "disagree": 0, "too_close_to_tell": 1}, "mean_difference": -0.07, "mean_absolute_difference_as_percent_of_the_mean_size": 26.4, "mean_absolute_difference_in_changes_between_members_as_percent_of_their_mean_size": 39.5}, "DD-RSH-CAM against r²SCAN+rVV10": {"on_each_member's_sign": {"agree": 2, "disagree": 0, "too_close_to_tell": 1}, "on_each_pair's_order": {"agree": 2, "disagree": 0, "too_close_to_tell": 1}, "mean_difference": -0.2, "mean_absolute_difference_as_percent_of_the_mean_size": 54.5, "mean_absolute_difference_in_changes_between_members_as_percent_of_their_mean_size": 48.8}}}, {"quantity": "formation energy from the elements at 0 K, with the Fermi level in mid-gap, in eV", "methods_and_checks": ["The guest comes from its element at 0 K, and any atom that it replaces returns to its own, so no compound limits their chemical potentials. The Fermi level is in the middle of HSE06's gap, and each method has its own lowest charge there. The elements have r²SCAN's structures and magnetic orders in each method, but for weak moments and moves worth under 0.05 eV, and any change that r²SCAN found in a larger supercell is added in each. Unless it's noted otherwise, the r²SCAN and rev-vdW-DF2 values are VASP's, shifted by our DFT code's difference from it on single points in r²SCAN. The HSE06 value comes from the same code and supercells as its levels, with no dispersion forces. The rev-vdW-DF2 value comes from single points in VASP on r²SCAN's structures and spins, at each charge within 0.5 eV of the lowest in r²SCAN. HSE06's and rev-vdW-DF2's formation energies haven't been checked against measurements."], "members": [{"member": "BiSbTe3 (P2/m)", "note": "HSE06's value rests on elemental Pd, and a hybrid is poorly suited to a metal with partly filled d bands.", "r²SCAN+rVV10": 0.76, "HSE06": 0.28, "rev-vdW-DF2": 0.67}, {"member": "Bi2Se3 (R-3m)", "note": "The charge in mid-gap is 0 in r²SCAN+rVV10, −1 in HSE06, +1 in rev-vdW-DF2. HSE06's value rests on elemental Pd, and a hybrid is poorly suited to a metal with partly filled d bands.", "r²SCAN+rVV10": 1.42, "HSE06": 1.02, "rev-vdW-DF2": 1.28}, {"member": "Bi2Te3 (R-3m)", "note": "The charge in mid-gap is 0 in r²SCAN+rVV10, −1 in HSE06, 0 in rev-vdW-DF2. HSE06's value rests on elemental Pd, and a hybrid is poorly suited to a metal with partly filled d bands.", "r²SCAN+rVV10": 0.99, "HSE06": 0.58, "rev-vdW-DF2": 0.96}], "agreement": {"margin": 0.1, "all methods": {"on_each_member's_sign": {"agree": 3, "disagree": 0}, "on_each_pair's_order": {"agree": 3, "disagree": 0}}, "HSE06 against r²SCAN+rVV10": {"on_each_member's_sign": {"agree": 3, "disagree": 0}, "on_each_pair's_order": {"agree": 3, "disagree": 0}, "mean_difference": -0.43, "mean_absolute_difference_as_percent_of_the_mean_size": 40.7, "mean_absolute_difference_in_changes_between_members_as_percent_of_their_mean_size": 12.1}, "rev-vdW-DF2 against r²SCAN+rVV10": {"on_each_member's_sign": {"agree": 3, "disagree": 0}, "on_each_pair's_order": {"agree": 3, "disagree": 0}, "mean_difference": -0.0867, "mean_absolute_difference_as_percent_of_the_mean_size": 8.2, "mean_absolute_difference_in_changes_between_members_as_percent_of_their_mean_size": 16.7}}}]}